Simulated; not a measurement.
{"formula": "Ba2SiO4", "space_group": "Pnma", "property": "phonon spectrum", "method": {"name": "harmonic phonons by finite displacements in r²SCAN", "program": "Our DFT code for the forces and phonopy 4.13 for the interpolation, with our own scripts for the force constants and sums", "known_error": "In our tests of r²SCAN, 11 of 136 crystals with a measured structure had an imaginary mode, and in 7 crystals whose lowest mode was at 20i to 73i cm⁻¹, VASP's lay within 9 cm⁻¹ of it."}, "notes": ["The force constants are from frozen waves at 8 distinct wavevectors, on a superlattice that is at least 10 Å across.", "The LO–TO splitting is from Born charges and ε∞ found by perturbation theory in our DFT code with r²SCAN.", "The optical frequencies at Γ are without the shift of the longitudinal modes.", "The zone's boundary is listed only where a wave doubles the cell.", "The dispersion's lines are in the reciprocal axes of the conventional cell, and run from Γ up to the wave that doubles the primitive cell. A point with * is interpolated, which is least sure for the lowest branches, and can make a real mode imaginary. At ζ = 0 the longitudinal modes have their shift for that direction.", "A negative frequency is an imaginary one.", "Wavevectors q are in the reciprocal axes of the conventional cell.", "The remaining notes are on the crystal's structure and ground state.", "A crystal with this formula and space group has been made, but this one began from another, predicted structure, and needn't have the same arrangement of atoms.", "The gap in r²SCAN is typically 20 to 30% too narrow, by our tests."], "caution": "Some of these results are doubtful; see the notes after them.", "structure": {"cell": {"a": 12.387, "b": 7.808, "c": 5.415}, "sites": [["Ba", "4a", 0, 0, 0], ["Ba", "4c", 0.2145, 0.25, 0.4833], ["Si", "4c", 0.3985, 0.25, 0.9365], ["O", "4c", 0.022, 0.25, 0.6811], ["O", "4c", 0.4059, 0.25, 0.2378], ["O", "8d", 0.1639, 0.5799, 0.3259]], "relaxed_in": "r²SCAN", "starting_structure": "a guess, made by putting other elements into a known structure and scaling its cell"}, "values": {"has_imaginary_modes": true, "most_imaginary_frequency_cm-1": -13, "most_imaginary_at": "Γ", "highest_frequency_cm-1": 957, "optical_frequencies_at_gamma_cm-1": [-13, 54, 57, 61, 64, 64, 73, 75, 79, 82, 85, 86, 88, 91, 96, 99, 100, 102, 117, 140, 148, 158, 158, 165, 171, 175, 175, 177, 183, 186, 187, 195, 198, 202, 207, 208, 209, 213, 224, 225, 229, 231, 233, 236, 243, 354, 354, 362, 365, 369, 374, 377, 390, 469, 471, 490, 494, 497, 500, 500, 514, 517, 518, 519, 523, 794, 795, 795, 800, 822, 827, 834, 836, 843, 850, 862, 872, 885, 893, 896, 898], "highest_longitudinal_frequency_at_gamma_cm-1": 957, "frequencies_at_zone_boundary_cm-1": {"q = (1/2, 0, 1/2)": [9, 9, 17, 17, 34, 34, 65, 65, 74, 74, 77, 77, 80, 80, 101, 101, 102, 102, 107, 107, 122, 122, 129, 129, 152, 152, 158, 158, 161, 161, 162, 162, 181, 181, 189, 189, 197, 197, 199, 199, 214, 214, 222, 222, 239, 239, 248, 248, 349, 349, 377, 377, 409, 409, 414, 414, 478, 478, 484, 484, 490, 490, 490, 490, 514, 514, 514, 514, 797, 797, 797, 797, 823, 823, 844, 844, 845, 845, 847, 847, 902, 902, 945, 945], "q = (0, 1/2, 1/2)": [17, 17, 38, 38, 64, 64, 65, 65, 65, 65, 75, 75, 96, 96, 102, 102, 109, 109, 114, 114, 120, 120, 125, 125, 156, 156, 157, 157, 158, 158, 159, 159, 186, 186, 193, 193, 202, 202, 202, 202, 211, 211, 216, 216, 220, 220, 258, 258, 364, 364, 387, 387, 398, 398, 406, 406, 478, 478, 479, 479, 488, 488, 491, 491, 509, 509, 517, 517, 796, 796, 797, 797, 824, 824, 833, 833, 857, 857, 858, 858, 918, 918, 923, 923], "q = (0, 0, 1/2)": [18, 18, 33, 33, 35, 35, 51, 51, 74, 74, 77, 77, 88, 88, 91, 91, 103, 103, 115, 115, 122, 122, 125, 125, 151, 151, 158, 158, 161, 161, 163, 163, 181, 181, 186, 186, 197, 197, 199, 199, 220, 220, 222, 222, 230, 230, 256, 256, 349, 349, 372, 372, 409, 409, 418, 418, 478, 478, 484, 484, 490, 490, 490, 490, 508, 508, 520, 520, 796, 796, 798, 798, 822, 822, 845, 845, 846, 846, 847, 847, 903, 903, 944, 944], "q = (1/2, 0, 0)": [29, 29, 36, 36, 41, 41, 49, 49, 70, 70, 81, 81, 85, 85, 92, 92, 93, 93, 99, 99, 107, 107, 149, 149, 157, 157, 167, 167, 176, 176, 187, 187, 188, 188, 203, 203, 205, 205, 212, 212, 222, 222, 227, 227, 236, 236, 257, 257, 354, 354, 364, 364, 371, 371, 384, 384, 470, 470, 493, 493, 499, 499, 516, 516, 518, 518, 519, 519, 795, 795, 798, 798, 830, 830, 838, 838, 857, 857, 871, 871, 894, 894, 901, 901], "q = (1/2, 1/2, 1/2)": [29, 29, 29, 29, 60, 60, 60, 60, 70, 70, 70, 70, 103, 103, 103, 103, 112, 112, 112, 112, 119, 119, 119, 119, 157, 157, 157, 157, 159, 159, 159, 159, 191, 191, 191, 191, 200, 200, 200, 200, 212, 212, 212, 212, 241, 241, 241, 241, 377, 377, 377, 377, 402, 402, 402, 402, 478, 478, 478, 478, 490, 490, 490, 490, 513, 513, 513, 513, 797, 797, 797, 797, 828, 828, 828, 828, 857, 857, 857, 857, 921, 921, 921, 921], "q = (1/2, 1/2, 0)": [34, 34, 34, 34, 63, 63, 63, 63, 78, 78, 78, 78, 88, 88, 88, 88, 93, 93, 93, 93, 127, 127, 127, 127, 165, 165, 165, 165, 176, 176, 176, 176, 194, 194, 194, 194, 210, 210, 210, 210, 231, 231, 231, 231, 245, 245, 245, 245, 357, 357, 357, 357, 380, 380, 380, 380, 487, 487, 487, 487, 507, 507, 507, 507, 515, 515, 515, 515, 796, 796, 796, 796, 825, 825, 825, 825, 880, 880, 880, 880, 890, 890, 890, 890], "q = (0, 1/2, 0)": [36, 36, 44, 44, 57, 57, 68, 68, 73, 73, 79, 79, 82, 82, 92, 92, 94, 94, 96, 96, 114, 114, 128, 128, 168, 168, 173, 173, 174, 174, 180, 180, 189, 189, 196, 196, 209, 209, 210, 210, 225, 225, 234, 234, 238, 238, 251, 251, 355, 355, 358, 358, 377, 377, 385, 385, 484, 484, 494, 494, 500, 500, 511, 511, 514, 514, 515, 515, 795, 795, 797, 797, 822, 822, 827, 827, 879, 879, 882, 882, 889, 889, 891, 891]}, "dispersion_cm-1": {"(ζ, 0, 0)": {"ζ = 0": [-13, 0, 0, 0, 54, 57, 61, 64, 65, 73, 75, 79, 82, 86, 88, 90, 96, 99, 100, 102, 103, 117, 141, 148, 158, 158, 165, 171, 175, 175, 183, 186, 187, 195, 198, 202, 207, 208, 209, 213, 224, 225, 229, 230, 233, 236, 243, 268, 354, 354, 362, 365, 369, 374, 377, 391, 469, 471, 490, 497, 498, 500, 514, 515, 517, 518, 519, 523, 794, 795, 796, 800, 827, 834, 836, 843, 850, 862, 869, 872, 893, 896, 898, 903], "ζ = 1/4*": [16, 16, 19, 25, 46, 52, 55, 61, 66, 72, 78, 82, 83, 87, 88, 88, 97, 98, 98, 100, 105, 113, 144, 150, 158, 158, 165, 170, 175, 175, 184, 187, 187, 193, 200, 202, 205, 209, 210, 213, 220, 225, 227, 228, 231, 241, 246, 265, 354, 354, 362, 365, 369, 373, 379, 389, 469, 471, 491, 496, 498, 500, 515, 516, 517, 518, 519, 522, 794, 795, 797, 800, 828, 833, 836, 841, 853, 860, 870, 872, 893, 895, 899, 902], "ζ = 1/2": [29, 29, 36, 36, 41, 41, 49, 49, 70, 70, 81, 81, 85, 85, 92, 92, 93, 93, 99, 99, 107, 107, 149, 149, 157, 157, 167, 167, 176, 176, 187, 187, 188, 188, 203, 203, 205, 205, 212, 212, 222, 222, 227, 227, 236, 236, 257, 257, 354, 354, 364, 364, 371, 371, 384, 384, 470, 470, 493, 493, 499, 499, 516, 516, 518, 518, 519, 519, 795, 795, 798, 798, 830, 830, 838, 838, 857, 857, 871, 871, 894, 894, 901, 901]}, "(0, ζ, 0)": {"ζ = 0": [-13, 0, 0, 0, 54, 57, 61, 64, 64, 73, 75, 79, 82, 85, 86, 91, 96, 96, 99, 100, 102, 117, 140, 148, 158, 165, 171, 175, 175, 177, 183, 183, 186, 189, 195, 198, 207, 208, 209, 213, 224, 225, 229, 231, 233, 236, 243, 273, 354, 354, 362, 365, 369, 374, 377, 390, 469, 490, 494, 497, 499, 500, 500, 514, 517, 518, 519, 523, 794, 795, 795, 800, 822, 827, 834, 843, 850, 862, 872, 885, 893, 896, 898, 901], "ζ = 1/4*": [17, 25, 31, 47, 49, 55, 59, 67, 74, 75, 76, 77, 82, 85, 88, 88, 95, 97, 97, 100, 103, 122, 132, 138, 164, 168, 169, 171, 176, 176, 177, 181, 186, 193, 199, 200, 205, 206, 211, 213, 226, 228, 231, 232, 233, 237, 241, 266, 353, 356, 359, 361, 375, 376, 377, 389, 473, 490, 494, 495, 499, 500, 503, 514, 516, 516, 517, 519, 795, 795, 795, 799, 821, 825, 828, 835, 863, 869, 877, 887, 890, 894, 894, 898], "ζ = 1/2": [36, 36, 44, 44, 57, 57, 68, 68, 73, 73, 79, 79, 82, 82, 92, 92, 94, 94, 96, 96, 114, 114, 128, 128, 168, 168, 173, 173, 174, 174, 180, 180, 189, 189, 196, 196, 209, 209, 210, 210, 225, 225, 234, 234, 238, 238, 251, 251, 355, 355, 358, 358, 377, 377, 385, 385, 484, 484, 494, 494, 500, 500, 511, 511, 514, 514, 515, 515, 795, 795, 797, 797, 822, 822, 827, 827, 879, 879, 882, 882, 889, 889, 891, 891]}, "(0, 0, ζ)": {"ζ = 0": [-13, 0, 0, 0, 54, 57, 61, 64, 64, 73, 75, 79, 82, 85, 86, 88, 91, 96, 99, 100, 102, 117, 140, 153, 158, 158, 165, 171, 175, 177, 183, 186, 187, 191, 195, 198, 202, 207, 209, 213, 224, 225, 229, 231, 233, 235, 243, 285, 354, 354, 362, 365, 369, 374, 377, 390, 469, 471, 490, 494, 497, 500, 514, 517, 518, 519, 522, 523, 794, 795, 795, 800, 822, 827, 834, 836, 843, 850, 862, 884, 885, 893, 898, 957], "ζ = 1/4*": [4, 29, 40, 45, 49, 53, 58, 58, 68, 68, 71, 77, 83, 90, 92, 93, 94, 94, 98, 106, 109, 129, 136, 137, 155, 156, 161, 161, 164, 169, 180, 182, 184, 186, 191, 199, 199, 200, 207, 209, 216, 217, 219, 222, 227, 238, 240, 275, 353, 353, 364, 375, 385, 385, 401, 405, 472, 474, 487, 487, 492, 495, 506, 507, 511, 514, 520, 522, 794, 795, 797, 801, 822, 825, 836, 839, 844, 848, 856, 862, 895, 904, 916, 955], "ζ = 1/2": [18, 18, 33, 33, 35, 35, 51, 51, 74, 74, 77, 77, 88, 88, 91, 91, 103, 103, 115, 115, 122, 122, 125, 125, 151, 151, 158, 158, 161, 161, 163, 163, 181, 181, 186, 186, 197, 197, 199, 199, 220, 220, 222, 222, 230, 230, 256, 256, 349, 349, 372, 372, 409, 409, 418, 418, 478, 478, 484, 484, 490, 490, 490, 490, 508, 508, 520, 520, 796, 796, 798, 798, 822, 822, 845, 845, 846, 846, 847, 847, 903, 903, 944, 944]}}, "density_of_states": {"bin_width_cm-1": 50, "percent_of_modes": [6, 15, 8, 15, 12, 1, 0, 8, 1, 8, 6, 0, 0, 0, 0, 5, 5, 6, 3, 0], "percent_imaginary": "<0.1"}, "mean_frequency_cm-1": null, "zero_point_energy_meV_per_atom": null, "vibrational_entropy_J_per_K_mol_atoms": null, "isochoric_heat_capacity_J_per_K_mol_atoms": null}, "measured": ["Measured: highest zone-centre phonon 910 cm⁻¹ (powder, Raman)."], "ground_state": {"method": "r²SCAN", "program": "our DFT code", "energy_above_hull_meV_per_atom": 104, "magnetic_order": "none"}, "notes_on_the_results": {"notes": ["There are imaginary modes at 1 of the 8 wavevectors that were calculated. The lowest calculated mode is 13i cm⁻¹ at Γ. It has 92% of its kinetic energy on Ba. Ba moves furthest. So the crystal would probably distort at 0 K, unless zero-point motion prevents it. Heat can make such a structure stable, which harmonic phonons can't show.", "The sums over the modes don't count as values, since they need every mode to be real. With every imaginary mode taken as a real one of the same size, the sums over the zone give a mean frequency of 348 cm⁻¹, a zero-point energy of 64.8 meV per atom, and at 298 K an entropy of 25.3 and a heat capacity of 19.1 J/(K·mol of atoms). The lowest gap in the spectrum runs from 285 to 349 cm⁻¹.", "The remaining notes are on the crystal's structure and ground state.", "The crystal lies 104 meV per atom above another structure of this formula, one from the Materials Project in space group Pnma too but with its atoms arranged differently."]}, "run_times": {"this_property": ["Our DFT code, r²SCAN single point (28 atoms, 32 k-points): 37 s on 4 vCPUs (AMD EPYC).", "Our DFT code, r²SCAN single point, 114 runs: from 11 s (28 atoms, 32 k-points) to 31 s (56 atoms, 16 k-points) on 16 vCPUs (AMD EPYC), summing to 40 min.", "Our DFT code, r²SCAN DFPT permittivity and Born charges with their ground state (28 atoms, 24 k-points, further k-points of its own for the field's response): 25 s on 16 vCPUs (AMD EPYC).", "phonopy, phonon spectrum and thermal properties from given force constants (28 atoms): 14 s on 4 vCPUs (Intel Xeon).", "phonopy, phonon density of states from given force constants (28 atoms): 2 s on 4 vCPUs (Intel Xeon).", "phonopy, phonon dispersion from given force constants (28 atoms): 2 s on 4 vCPUs (Intel Xeon).", "Together these used 11 vCPU-hours."]}}